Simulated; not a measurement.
{"material": "amorphous P₀.₈La₀.₂O₂.₃ on 4H-SiC", "family": "amorphous insulators on GaN and silicon carbide", "design": {"channel": "4H-SiC", "host": "P", "guest": "La", "share": 0.2, "nitrogen": 0}, "what": "one cell of amorphous P₀.₈La₀.₂O₂.₃", "formula": "La6O69P24", "method": "Quenched from the melt with the learned potential PET-MAD, which also gave the vibrations, and relaxed with its cell in r²SCAN (our DFT code). The gap with vibrations is from one snapshot, so its difference from the gap at rest is noisy. A gap is at Γ. It passes over one filled level for every 20 anions, and up to as many empty ones that are spread over fewer than ten atoms. The optical permittivity is from r²SCAN in VASP.", "check_against_measurements": {"summary": "Barriers for holes were compared with 18 photoemission values from three groups, mostly of simple oxides on GaN. A change of insulator within one group's values was 0.63 eV off, against 1.03 eV for predicting no change, but among the metal oxides alone it was hardly better than predicting no change. Barriers for electrons failed the same check (1.6 eV off, no better than no change), and oxynitrides, the interface's own dipole and the other properties are unchecked.", "properties": {"barrier for holes": {"bar": "missed, with an error in a change of 0.63 eV, where 0.5 was allowed and predicting no change gives 1.03", "least_change_taken_as_resolved": "0.65 eV"}}, "failed": {"barrier for electrons": "an error in a change of 1.63 eV, against a bar of 0.50 and 1.60 for predicting no change"}}, "known_limit": "Against 12 measured cases on GaN and SiC, ten of this method's conduction edges were within about 0.8 eV, as often high as low. MgO's was about 3 eV too low, and that of an oxide of Al and Ti 1.5 eV too high. So a change in the barrier for electrons between insulators was no better than predicting none.", "caveats": ["By our own rule, a cell is partly crystallised if its cations' strongest Bragg peak is over half a perfect crystal's. Glassy ones have 0.15 to 0.4 of it, and some lie between.", "The hybrid's gaps of these glasses can miss those of real films by about 2 eV either way. Silica's is 9.9 eV against a measured 8.9 (Afanas'ev and Stesmans, 2000), and MgO's barriers on GaN are 2.3 eV for holes and 0.1 for electrons, against a measured 1.2 and 2.8 (Supardan and colleagues, 2019)."], "quench_ps": 14.1, "partly_crystallised": false, "density_g_cm3": 2.59, "optical_permittivity_zz": 2.243, "gap_ev": {"r2scan": 5.215, "hse06": 6.645, "dielectric_dependent_pbe0": 9.401, "dielectric_dependent_pbe0_with_vibrations": 8.878}, "cations": {"La": {"anions_around": 6.333, "median_bond_angstrom": 2.445}, "P": {"anions_around": 4.0, "median_bond_angstrom": 1.551}}, "largest_force_left_ev_angstrom": 0.033, "structure_from_learned_potential": {"lattice_angstrom": [[11.862, 0.0, 0.0], [0.0, 11.862, 0.0], [0.0, 0.0, 11.862]], "sites_fractional": [["O", 0.7013, 0.9612, 0.1897], ["P", 0.8149, 0.4645, 0.521], ["P", 0.7719, 0.0699, 0.2024], ["P", 0.2556, 0.5725, 0.4629], ["O", 0.1356, 0.8193, 0.7143], ["O", 0.3372, 0.525, 0.9066], ["O", 0.0361, 0.0553, 0.4118], ["P", 0.4705, 0.4632, 0.4822], ["La", 0.6872, 0.6551, 0.3314], ["O", 0.2742, 0.8289, 0.8789], ["O", 0.2475, 0.477, 0.7148], ["O", 0.8024, 0.5826, 0.4756], ["P", 0.5878, 0.4369, 0.1172], ["P", 0.9194, 0.1473, 0.7767], ["O", 0.4854, 0.9878, 0.1952], ["O", 0.9344, 0.1089, 0.9087], ["O", 0.8401, 0.1343, 0.4565], ["O", 0.0315, 0.1223, 0.093], ["P", 0.4264, 0.6434, 0.6228], ["O", 0.9672, 0.4422, 0.9153], ["P", 0.1695, 0.782, 0.8298], ["La", 0.4809, 0.8504, 0.8869], ["O", 0.9625, 0.6671, 0.0245], ["O", 0.3312, 0.3095, 0.222], ["O", 0.5389, 0.0611, 0.5422], ["O", 0.8101, 0.4505, 0.6454], ["O", 0.4732, 0.4748, 0.0527], ["O", 0.4568, 0.5159, 0.607], ["O", 0.5822, 0.8606, 0.0536], ["P", 0.4022, 0.0587, 0.1121], ["O", 0.8902, 0.8717, 0.0085], ["O", 0.0895, 0.7769, 0.4506], ["P", 0.7536, 0.7292, 0.788], ["O", 0.7795, 0.5696, 0.0003], ["O", 0.9337, 0.4793, 0.12], ["O", 0.6792, 0.2315, 0.6441], ["O", 0.954, 0.4343, 0.4885], ["P", 0.0498, 0.4802, 0.4182], ["O", 0.5134, 0.7241, 0.5962], ["O", 0.3731, 0.6517, 0.7434], ["O", 0.5937, 0.0701, 0.7526], ["O", 0.3126, 0.6566, 0.5454], ["P", 0.0971, 0.7081, 0.3452], ["O", 0.2248, 0.6391, 0.3568], ["O", 0.3367, 0.4746, 0.4398], ["O", 0.7806, 0.7509, 0.6576], ["La", 0.7577, 0.4239, 0.8462], ["O", 0.6722, 0.9258, 0.6294], ["O", 0.7146, 0.6114, 0.7913], ["La", 0.1507, 0.2273, 0.221], ["O", 0.7234, 0.8097, 0.4594], ["O", 0.4914, 0.6603, 0.9491], ["P", 0.2783, 0.5627, 0.7958], ["O", 0.6274, 0.5348, 0.1848], ["O", 0.4624, 0.1803, 0.1131], ["O", 0.4773, 0.1907, 0.3259], ["O", 0.4669, 0.9222, 0.6947], ["O", 0.8171, 0.0967, 0.0789], ["O", 0.534, 0.5432, 0.4114], ["P", 0.9282, 0.1525, 0.031], ["O", 0.1445, 0.5243, 0.5119], ["O", 0.0899, 0.751, 0.2314], ["O", 0.8367, 0.6497, 0.1955], ["O", 0.683, 0.231, 0.858], ["O", 0.5399, 0.4728, 0.8496], ["P", 0.9855, 0.3939, 0.0285], ["P", 0.9317, 0.1193, 0.371], ["P", 0.6875, 0.1663, 0.751], ["O", 0.8006, 0.0898, 0.7487], ["O", 0.4948, 0.3436, 0.4957], ["La", 0.0548, 0.9412, 0.5745], ["O", 0.8754, 0.0326, 0.2734], ["O", 0.9001, 0.2825, 0.0338], ["P", 0.5577, 0.9935, 0.6454], ["O", 0.4106, 0.0103, 0.9967], ["P", 0.5814, 0.8973, 0.1729], ["O", 0.7077, 0.1654, 0.2485], ["P", 0.4464, 0.2569, 0.2245], ["O", 0.8722, 0.9126, 0.5698], ["O", 0.0079, 0.0822, 0.7142], ["P", 0.7621, 0.8496, 0.5707], ["O", 0.9104, 0.2708, 0.7723], ["O", 0.0963, 0.3547, 0.0732], ["O", 0.6638, 0.3775, 0.0388], ["O", 0.6806, 0.8195, 0.8348], ["O", 0.538, 0.3521, 0.2095], ["O", 0.7509, 0.3806, 0.4498], ["P", 0.9421, 0.7769, 0.9517], ["O", 0.5761, 0.8107, 0.2627], ["O", 0.1098, 0.4027, 0.3421], ["O", 0.1801, 0.645, 0.8297], ["P", 0.8655, 0.5936, 0.0871], ["P", 0.4738, 0.5365, 0.9339], ["La", 0.6461, 0.2109, 0.4457], ["O", 0.0173, 0.5961, 0.3628], ["O", 0.2897, 0.073, 0.1672], ["O", 0.8823, 0.7377, 0.8379], ["O", 0.9672, 0.2215, 0.3043], ["O", 0.0683, 0.8008, 0.9138]]}, "structure_after_r2scan": {"lattice_angstrom": [[11.601, 0.604, 0.235], [0.604, 12.279, -0.053], [0.235, -0.053, 12.101]], "sites_fractional": [["O", 0.7132, 0.9877, 0.1554], ["P", 0.7923, 0.4368, 0.52], ["P", 0.7915, 0.0768, 0.1844], ["P", 0.2395, 0.5619, 0.477], ["O", 0.1279, 0.8145, 0.7254], ["O", 0.346, 0.5344, 0.9181], ["O", 0.039, 0.9882, 0.3988], ["P", 0.4802, 0.4918, 0.4676], ["La", 0.6861, 0.6596, 0.3247], ["O", 0.2628, 0.8325, 0.8846], ["O", 0.2501, 0.4786, 0.741], ["O", 0.75, 0.5438, 0.4665], ["P", 0.5986, 0.4386, 0.1191], ["P", 0.9322, 0.1447, 0.782], ["O", 0.4977, 0.9982, 0.1909], ["O", 0.9773, 0.1175, 0.9057], ["O", 0.8448, 0.0946, 0.4342], ["O", 0.0543, 0.1333, 0.092], ["P", 0.4, 0.6527, 0.6229], ["O", 0.9732, 0.4343, 0.8984], ["P", 0.1611, 0.7856, 0.8405], ["La", 0.4712, 0.8638, 0.8933], ["O", 0.9479, 0.6623, 0.0013], ["O", 0.3318, 0.3228, 0.2266], ["O", 0.5358, 0.0737, 0.5572], ["O", 0.7555, 0.4249, 0.638], ["O", 0.4854, 0.5009, 0.0631], ["O", 0.4679, 0.5383, 0.594], ["O", 0.5968, 0.8734, 0.042], ["P", 0.4118, 0.0753, 0.117], ["O", 0.8574, 0.8626, 0.0162], ["O", 0.0583, 0.7554, 0.4759], ["P", 0.7677, 0.7155, 0.7768], ["O", 0.7617, 0.5744, 0.9965], ["O", 0.9324, 0.4827, 0.0987], ["O", 0.7164, 0.1865, 0.6281], ["O", 0.9391, 0.4486, 0.5253], ["P", 0.0309, 0.4761, 0.4411], ["O", 0.4508, 0.751, 0.592], ["O", 0.3665, 0.6457, 0.7486], ["O", 0.6165, 0.0585, 0.7518], ["O", 0.2758, 0.6426, 0.5651], ["P", 0.0684, 0.6948, 0.368], ["O", 0.2034, 0.6239, 0.3725], ["O", 0.3405, 0.4742, 0.452], ["O", 0.7865, 0.7424, 0.6493], ["La", 0.757, 0.4191, 0.8411], ["O", 0.6352, 0.8953, 0.6204], ["O", 0.7875, 0.5956, 0.7794], ["La", 0.1527, 0.2464, 0.2179], ["O", 0.7426, 0.7978, 0.4579], ["O", 0.4671, 0.6834, 0.968], ["P", 0.2801, 0.5659, 0.8117], ["O", 0.6444, 0.5168, 0.1966], ["O", 0.4716, 0.1876, 0.1166], ["O", 0.4902, 0.207, 0.3242], ["O", 0.4514, 0.9594, 0.7173], ["O", 0.8401, 0.1103, 0.0652], ["O", 0.5037, 0.5824, 0.3934], ["P", 0.9532, 0.1624, 0.0254], ["O", 0.1338, 0.507, 0.5228], ["O", 0.0555, 0.7398, 0.2589], ["O", 0.8295, 0.6516, 0.1802], ["O", 0.6596, 0.244, 0.8272], ["O", 0.5586, 0.5122, 0.8619], ["P", 0.9928, 0.3947, 0.0111], ["P", 0.9493, 0.075, 0.3574], ["P", 0.6976, 0.1561, 0.7453], ["O", 0.815, 0.0877, 0.7863], ["O", 0.5414, 0.3824, 0.4689], ["La", 0.0389, 0.9269, 0.58], ["O", 0.8981, 0.021, 0.2432], ["O", 0.9131, 0.2885, 0.0248], ["P", 0.5504, 0.0019, 0.6546], ["O", 0.4131, 0.0302, 0.0024], ["P", 0.6069, 0.9137, 0.1564], ["O", 0.7292, 0.1713, 0.2433], ["P", 0.4533, 0.2682, 0.2242], ["O", 0.8449, 0.9196, 0.5878], ["O", 0.0178, 0.0788, 0.7065], ["P", 0.7547, 0.8422, 0.5706], ["O", 0.9084, 0.2641, 0.7713], ["O", 0.107, 0.3556, 0.0563], ["O", 0.6732, 0.3773, 0.0332], ["O", 0.6595, 0.778, 0.8219], ["O", 0.5396, 0.3556, 0.1986], ["O", 0.7884, 0.3394, 0.4451], ["P", 0.9251, 0.7798, 0.949], ["O", 0.6205, 0.8343, 0.2477], ["O", 0.0819, 0.3942, 0.3594], ["O", 0.1773, 0.653, 0.8497], ["P", 0.8544, 0.5957, 0.071], ["P", 0.4768, 0.563, 0.9491], ["La", 0.6591, 0.2014, 0.4438], ["O", 0.9932, 0.5894, 0.3866], ["O", 0.2986, 0.0955, 0.1806], ["O", 0.8809, 0.7635, 0.8279], ["O", 0.0038, 0.1752, 0.3192], ["O", 0.0531, 0.8107, 0.9242]]}, "run_times": ["r²SCAN and HSE06 on the channel's crystal in our DFT code (8 atoms): 8 s on 16 vCPUs (Intel Xeon).", "melt, quench and vibrations of the glass with PET-MAD, 6 runs (99 atoms): 812 to 2,364 s each on 4 vCPUs (AMD EPYC, Intel Xeon).", "r²SCAN relaxation of the glass in our DFT code, 6 runs (99 atoms): 220 to 445 s each on 16 vCPUs (AMD EPYC).", "levels of the glass in our DFT code, once with HSE06 and twice with dielectric-dependent PBE0, 6 runs (99 atoms): 234 to 857 s each on 16 vCPUs (AMD EPYC, Intel Xeon).", "melt and quench of the insulator on the channel with PET-MAD, 10 runs (279 atoms): 744 to 5,520 s each on 16 vCPUs (AMD EPYC, Intel Xeon).", "r²SCAN relaxation of the stack in our DFT code, 10 runs (375 atoms): 284 to 669 s each on 16 vCPUs (AMD EPYC, Intel Xeon)."]}